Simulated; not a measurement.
{"formula": "TaP4S5Cl5", "space_group": "P-1", "property": "effective masses", "method": {"name": "r²SCAN+rVV10 without spin–orbit coupling or phonons, as the bare bands' conductivity masses, averaged over each edge's carriers at 300 K", "program": "The DFT code and BoltzTraP2 26.3.1"}, "notes": ["A carrier's mass is the harmonic mean over directions.", "The distance to the next band is the least at one k-point, among the states within 0.1 eV of the edge.", "Spin–orbit coupling on its heavy atoms can change the masses markedly.", "Values are capped at 50 mₑ. A heavier mass is only rough, and the interpolation's noise can make it far too light.", "Coordinates of k are in the reciprocal axes of the conventional cell.", "The remaining notes are on the crystal's structure and ground state.", "In a crystal of molecules, the gap in r²SCAN+rVV10 was typically 35 to 45% narrower than by G₀W₀ in our tests."], "caution": "Some of these results are doubtful; see the notes after them.", "structure": {"cell": {"a": 6.439, "b": 10.071, "c": 12.703, "alpha": 97.32, "beta": 103.46, "gamma": 107.7}, "sites": [["Ta", "2i", 0.1161, 0.2389, 0.3505], ["P", "2i", 0.2527, 0.1837, 0.9103], ["P", "2i", 0.3812, 0.6844, -0.0102], ["P", "2i", 0.4257, 0.0806, 0.8088], ["P", "2i", 0.4571, 0.3962, 0.7564], ["S", "2i", 0.1613, 0.3166, 0.8121], ["S", "2i", 0.2936, 0.5294, 0.0864], ["S", "2i", 0.289, 0.8625, 0.054], ["S", "2i", 0.3306, 0.8728, 0.7462], ["S", "2i", 0.4877, 0.1994, 0.6889], ["Cl", "2i", 0.022, 0.2817, 0.5137], ["Cl", "2i", 0.0403, 0.4426, 0.3075], ["Cl", "2i", 0.1124, 0.0133, 0.3717], ["Cl", "2i", 0.1517, 0.1883, 0.1697], ["Cl", "2i", 0.4984, 0.3459, 0.4289]], "relaxed_in": "r²SCAN+rVV10", "starting_structure": "a calculated one from the Materials Project"}, "values": {"electron_mass_mₑ": 6.3, "electron_masses_by_direction_mₑ": {"at 17° from [110]": 4.4, "at 15° from the normal to the ab plane": 6.3, "at 17° from [1−10]": 11}, "electron_density_of_states_mass_mₑ": 6.8, "effective_density_of_conduction_states_at_300_K_per_cm3": 4.4e+20, "conduction_bottom_at": "zone-boundary point k = (−0.5, 0.5, 0.5)", "distance_to_the_next_conduction_band_eV": 0.02, "hole_mass_mₑ": 3.7, "hole_masses_by_direction_mₑ": {"at 18° from the normal to the ab plane": 1.6, "at 12° from b": 5.9, "at 22° from a": "over 50"}, "hole_density_of_states_mass_mₑ": 6.1, "effective_density_of_valence_states_at_300_K_per_cm3": 3.8e+20, "valence_top_at": "zone-boundary point k = (−0.5, 0.5, 0.5)", "distance_to_the_next_valence_band_eV": 0.07}, "ground_state": {"method": "r²SCAN+rVV10", "program": "dft", "energy_above_hull_meV_per_atom": 0, "magnetic_order": "none"}, "notes_on_the_results": {"notes": ["Holes, whose edge lies at the zone-boundary point k = (−0.5, 0.5, 0.5): 1.62 mₑ at 18° from the normal to the ab plane, 5.93 at 12° from b and 68 at 22° from a, with a harmonic mean of 3.75. Their density-of-states mass, with all bands and valleys, is 6.13 mₑ. At the edge's own wavevector, the next band lies 0.23 eV lower. Among the states within 0.1 eV of the edge, that vertical distance falls to about 0.07 eV.", "With spin–orbit coupling the conduction bottom is at Γ, so the electrons' masses may differ from these.", "The remaining notes are on the crystal's structure and ground state.", "Learned potentials relaxed some other structures of this formula and put them higher, and DFT didn't calculate them, so one may still be lower."], "on_the_method": {"known_error": "We have no test on crystals of molecules or on bands as narrow as its electrons' and holes', whose masses depend strongly on the functional, and whose real carriers often hop as small polarons."}}, "run_times": {"this_property": ["r²SCAN+rVV10 single point with band energies, 6 runs (30 atoms, 16 k-points): from 9 s (bands at 1 k-point) to 75 s (bands at 320 k-points) on 16 vCPUs (AMD EPYC), summing to 4.4 min.", "BoltzTraP2, band interpolation and Boltzmann transport (30 atoms, 10 bands, 458 irreducible k-points): 7 s on 4 vCPUs (AMD EPYC).", "Together these used 71 vCPU-minutes."]}}